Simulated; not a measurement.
{"formula": "CaZnF5", "space_group": "C2/c", "property": "phonon spectrum", "method": {"name": "harmonic phonons by finite displacements in r²SCAN", "program": "Our DFT code for the forces and phonopy 4.13 for the dynamical matrices, with our own scripts for the force constants, their interpolation and the sums", "known_error": "In our tests of r²SCAN, 11 of 136 crystals with a measured structure had an imaginary mode, and in 7 crystals whose lowest mode was at 20i to 73i cm⁻¹, VASP's lay within 9 cm⁻¹ of it. Those tests had phonopy's usual interpolation, and not this one, which hasn't been tested against measurement. It's least sure for the softest sound waves, which it can make too stiff or too soft, above all in layers, chains or molecules."}, "notes": ["The force constants are from frozen waves at 6 distinct wavevectors, on a superlattice that is at least 11 Å across. The softest waves were calculated again with more k-points.", "The electrons are smeared by 0.15 eV, which weakens any anomaly that comes from the Fermi surface.", "The zone's boundary is listed only where a wave doubles the cell.", "The k-points can move a metal's low modes far: in our tests a denser mesh raised one by half in one metal, and made a large imaginary one real in another.", "The spectrum is that of this magnetic state, and weak moments that the real metal lacks could hide an instability.", "A negative frequency is an imaginary one.", "Wavevectors q are in the reciprocal axes of the conventional cell.", "The remaining notes are on the crystal's structure and ground state.", "Without a U, r²SCAN can turn an insulating oxide or halide with moments into a metal.", "r²SCAN can give a metal moments that are too large, or that the real one lacks, and can choose the wrong order."], "caution": "Some of these results are doubtful; see the notes after them.", "structure": {"cell": {"a": 8.982, "b": 6.369, "c": 7.718, "beta": 115.49}, "sites": [["Ca", "4e", 0, 0.4502, 0.25], ["Zn", "4a", 0, 0, 0], ["F", "4e", 0, 0.08, 0.25], ["F", "8f", 0.0077, 0.3019, 0.9714], ["F", "8f", 0.2267, 0.0138, 0.6157]], "relaxed_in": "r²SCAN", "starting_structure": "a calculated one from the Alexandria database"}, "values": {"has_imaginary_modes": true, "most_imaginary_frequency_cm-1": -38, "most_imaginary_at": "q = (1/2, 1/2, 0)", "highest_frequency_cm-1": 584, "optical_frequencies_at_gamma_cm-1": [-19, 17, 49, 97, 120, 123, 138, 152, 164, 175, 182, 187, 190, 200, 212, 218, 220, 222, 224, 225, 240, 245, 245, 251, 267, 268, 284, 292, 304, 328, 374, 412, 413, 435, 457, 475, 491, 564, 577], "frequencies_at_zone_boundary_cm-1": {"q = (1/2, 1/2, 0)": [-38, 55, 72, 74, 77, 90, 99, 110, 123, 134, 142, 155, 157, 169, 170, 174, 186, 189, 198, 207, 209, 213, 239, 245, 254, 254, 259, 268, 269, 272, 279, 282, 314, 337, 402, 434, 446, 468, 471, 486, 562, 584], "q = (1, 0, 0)": [-13, 43, 51, 54, 78, 87, 97, 125, 125, 131, 146, 170, 172, 183, 188, 191, 194, 200, 205, 211, 219, 220, 222, 236, 241, 244, 261, 269, 285, 291, 298, 306, 331, 388, 412, 413, 434, 452, 455, 475, 568, 577], "q = (0, 0, 1/2)": [36, 36, 64, 64, 70, 70, 98, 98, 115, 115, 149, 149, 167, 167, 198, 198, 205, 205, 217, 217, 222, 222, 232, 232, 249, 249, 252, 252, 280, 280, 305, 305, 349, 349, 410, 410, 433, 433, 482, 482, 574, 574], "q = (1/2, 1/2, 1/2)": [41, 68, 69, 69, 84, 92, 99, 106, 112, 115, 144, 145, 168, 171, 185, 186, 193, 194, 211, 216, 220, 221, 224, 236, 241, 242, 259, 267, 267, 272, 283, 283, 322, 326, 412, 414, 448, 460, 475, 485, 572, 574], "q = (1, 0, 1/2)": [62, 62, 67, 67, 84, 84, 112, 112, 134, 134, 145, 145, 166, 166, 181, 181, 201, 201, 208, 208, 212, 212, 221, 221, 255, 255, 276, 276, 281, 281, 308, 308, 349, 349, 413, 413, 444, 444, 460, 460, 573, 573]}, "dispersion_cm-1": {"(ζ, 0, 0)": {"ζ = 0": [-19, 0, 0, 0, 17, 49, 97, 120, 123, 138, 152, 164, 175, 182, 187, 190, 200, 212, 218, 220, 222, 224, 225, 240, 245, 245, 251, 267, 268, 284, 292, 304, 328, 374, 412, 413, 435, 457, 475, 491, 564, 577], "ζ = 1/2*": [-24, 30, 35, 53, 56, 84, 95, 121, 129, 134, 134, 162, 170, 184, 187, 190, 193, 210, 211, 219, 219, 221, 233, 237, 244, 255, 256, 265, 271, 284, 287, 305, 325, 391, 410, 412, 433, 446, 473, 475, 563, 582], "ζ = 1": [-13, 43, 51, 54, 78, 87, 97, 125, 125, 131, 146, 170, 172, 183, 188, 191, 194, 200, 205, 211, 219, 220, 222, 236, 241, 244, 261, 269, 285, 291, 298, 306, 331, 388, 412, 413, 434, 452, 455, 475, 568, 577]}, "(0, ζ, 0)": {"ζ = 0": [-19, 0, 0, 0, 17, 49, 97, 120, 123, 138, 152, 164, 175, 182, 187, 190, 200, 212, 218, 220, 222, 224, 225, 240, 245, 245, 251, 267, 268, 284, 292, 304, 328, 374, 412, 413, 435, 457, 475, 491, 564, 577], "ζ = 1/2*": [-8, 45, 58, 68, 71, 95, 105, 114, 129, 135, 139, 154, 159, 168, 173, 174, 189, 205, 206, 211, 211, 222, 223, 226, 236, 253, 259, 270, 274, 279, 281, 286, 313, 346, 399, 434, 443, 451, 486, 492, 568, 576], "ζ = 1": [-13, 43, 51, 54, 78, 87, 97, 125, 125, 131, 146, 170, 172, 183, 188, 191, 194, 200, 205, 211, 219, 220, 222, 236, 241, 244, 261, 269, 285, 291, 298, 306, 331, 388, 412, 413, 434, 452, 455, 475, 568, 577]}, "(0, 0, ζ)": {"ζ = 0": [-19, 0, 0, 0, 17, 49, 97, 120, 123, 138, 152, 164, 175, 182, 187, 190, 200, 212, 218, 220, 222, 224, 225, 240, 245, 245, 251, 267, 268, 284, 292, 304, 328, 374, 412, 413, 435, 457, 475, 491, 564, 577], "ζ = 1/4*": [22, 35, 37, 40, 45, 64, 94, 113, 119, 128, 140, 160, 173, 185, 190, 190, 200, 206, 218, 222, 223, 229, 231, 236, 239, 242, 254, 262, 268, 286, 301, 309, 324, 370, 411, 412, 432, 453, 466, 493, 568, 576], "ζ = 1/2": [36, 36, 64, 64, 70, 70, 98, 98, 115, 115, 149, 149, 167, 167, 198, 198, 205, 205, 217, 217, 222, 222, 232, 232, 249, 249, 252, 252, 280, 280, 305, 305, 349, 349, 410, 410, 433, 433, 482, 482, 574, 574]}}, "density_of_states": {"bin_width_cm-1": 40, "percent_of_modes": [2, 9, 9, 8, 14, 15, 13, 8, 3, 1, 6, 7, 2, 0, 5], "percent_imaginary": 0.8}, "mean_frequency_cm-1": null, "zero_point_energy_meV_per_atom": null, "vibrational_entropy_J_per_K_mol_atoms": null, "isochoric_heat_capacity_J_per_K_mol_atoms": null}, "ground_state": {"method": "r²SCAN", "program": "our DFT code", "energy_above_hull_meV_per_atom": 67, "magnetic_order": "ferromagnetic", "kind_of_order_is_decided_in_this_method": false}, "notes_on_the_results": {"notes": ["For the interpolation, each force constant is shared among its pair's periodic images, with weights that fall as the seventh power of their distance, and the shares are then adjusted to meet Born and Huang's conditions of rotational invariance and zero stress. That leaves the modes at the superlattice's own wavevectors as they were calculated.", "There are imaginary modes at 3 of the 6 wavevectors that were calculated. The lowest calculated mode is 38i cm⁻¹ at q = (1/2, 1/2, 0). It has 100% of its kinetic energy on F. F moves furthest. So in r²SCAN the crystal would distort at 0 K, but that functional can invent such a mode in a magnetic metal. In our test it gave a stable ferromagnet (hcp Co) a mode of about 250i cm⁻¹ in two codes, where PBEsol has a real one at 266 cm⁻¹.", "The sums over the modes don't count as values, since they need every mode to be real. With every imaginary mode, which is 0.8% of all, taken as a real one of the same size, the sums over the zone give a mean frequency of 243 cm⁻¹, a zero-point energy of 45.1 meV per atom, and at 298 K an entropy of 27.7 and a heat capacity of 21.8 J/(K·mol of atoms). The lowest gap in the spectrum runs from 393 to 399 cm⁻¹.", "It's calculated as a metal, without LO–TO splitting, so if the real crystal has a gap, the top of each band of modes may be too low.", "The forces are those of its calculated ferromagnetic order at 0 K.", "The dispersion's lines are in the reciprocal axes of the conventional cell, and run from Γ up to the wave that doubles the primitive cell. A point with * is interpolated, which is least sure for the lowest branches, and can make a real mode imaginary, or an imaginary one real.", "The remaining notes are on the crystal's structure and ground state.", "The magnetic order is undecided, since the lowest states are too close to rank with confidence."]}, "run_times": {"this_property": ["Our DFT code, r²SCAN single point, 205 runs (spin-polarised): from 21 s (14 atoms, 256 k-points) to 2.5 min (28 atoms, 256 k-points) on 16 vCPUs (AMD EPYC), summing to 3.6 h.", "phonopy, phonon spectrum and thermal properties from given force constants (14 atoms): 2 s on 4 vCPUs (Intel Xeon).", "phonopy, phonon spectrum and thermal properties from given force constants (14 atoms): 4 s on 1 vCPU (Intel Xeon).", "phonopy, phonon density of states from given force constants (14 atoms): 1 s on 1 vCPU (Intel Xeon).", "phonopy, phonon dispersion from given force constants (14 atoms): 1 s on 1 vCPU (Intel Xeon).", "Together these used 58 vCPU-hours."]}}